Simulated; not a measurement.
{"material": "amorphous Nb₂O₅ on monolayer WSe₂", "family": "amorphous insulators on monolayer channels", "design": {"channel": "WSe2", "host": "Nb", "guest": null, "share": 0.5, "nitrogen": 0}, "what": "one periodic stack of amorphous Nb₂O₅ and monolayer WSe₂, with two interfaces", "formula": "Nb34W12H8O89Se24", "method": "A stack is periodic, with one perfect trigonal prismatic sheet of 12 formula units between the two faces of a film of the insulator. The film was melted and quenched alone by the learned potential PET-MAD, with every mass set to 25 u, and four hydrogens on each face, which extra anions balance (two H₂O in an oxide). Restraints kept it within 21 Å, the anions apart, and each hydrogen on an anion near its face. That potential, with D3's dispersion, laid the sheet on the film and set the stack's height. Then r²SCAN+rVV10 relaxed its atoms for up to about eight steps at Γ, and r²SCAN at one other k-point lined up the sheet and the film's middle by the potentials at their atoms. The insulator's edges are medians over 6 cells of the glass alone, which PET-MAD quenched and r²SCAN relaxed. They are from PBE0 with 1/ε∞ of exact exchange, in one snapshot of PET-MAD's zero-point and 300 K vibrations. The sheet is cut from the 2H crystal, as r²SCAN+rVV10 relaxes that. Its edges are the free sheet's in HSE06, each moved as spin–orbit coupling moves r²SCAN's. The code is our DFT code, but for the crystal, the spin–orbit shifts and the glass's ε∞, which are VASP's.", "check_against_measurements": {"summary": "This method failed its check, against 20 barriers for holes by photoemission on MoS₂ and WS₂ of one or more layers. A change of insulator was 1.31 eV off (root mean square), where 0.5 was allowed and predicting no change gives 1.28. The values were 1.0 eV off, and the worst, one each of TiO₂ and ZnO, 2.5 eV. Three changes of channel on silica were 0.95 eV off, against 0.57. Six conduction edges by internal photoemission were from 0.4 eV too low to 1.4 eV too high. These figures are from before hydrogen was tethered to the anions in the melt. The channel's gap, which the barrier for electrons subtracts, is unchecked, as are the density, the permittivity and the bonds.", "properties": {}}, "caveats": ["The barriers rest on the dipoles of the film's faces, which the potential and the assumed amount of hydrogen set, and the standard errors leave that out. The potential feels no long-range field, and nothing keeps a film unpolarised. So a stack's barriers are for the film's middle, between faces whose own can differ by 2 eV. An insulator that is grown on a sheet may meet it quite differently, and its screening of the sheet's gap isn't included.", "A stack has a gap if r²SCAN gives it over 0.3 eV at its one k-point. The others are averaged in, and the mean is unsound if they are the majority.", "By our own rule, a cell is partly crystallised if its cations' strongest Bragg peak is over half a perfect crystal's. Glassy ones have 0.15 to 0.4 of it, and some lie between.", "The hybrid's gaps of these glasses can miss those of real films by about 2 eV either way. Silica's is 9.9 eV against a measured 8.9 (Afanas'ev and Stesmans, 2000).", "The quick quench leaves defects in some films, such as molecules of water, or silicon with under four anions."], "this_stack": {"electron_barrier_ev": -0.658, "hole_barrier_ev": 4.163, "r2scan_gap_at_one_k_point_ev": 0.626}, "mean_of_all_stacks": {"electron_barrier_ev": -0.594, "hole_barrier_ev": 4.099, "percent_with_a_gap": 100.0}, "partly_crystallised": false, "strongest_bragg_peak_of_the_cations": 0.263, "closest_pair_across_without_hydrogen": {"atoms": "Se–O", "angstrom": 2.72}, "hydrogens_on_no_anion": 0, "oxygens_with_two_or_more_hydrogens": 3, "quench_ps": 13.8, "structure_from_learned_potential": {"lattice_angstrom": [[11.424, 0.0, 0.0], [-5.712, 9.894, 0.0], [0.0, 0.0, 26.073]], "sites_fractional": [["W", 0.1648, 0.6631, 0.0609], ["Se", 0.8314, 0.3296, 0.9961], ["Se", 0.8279, 0.3265, 0.1223], ["W", 0.3308, 0.9963, 0.0608], ["Se", 0.9983, 0.664, 0.9974], ["Se", 0.9971, 0.6604, 0.1249], ["W", 0.165, 0.163, 0.0611], ["Se", 0.8344, 0.831, 0.9993], ["Se", 0.8314, 0.8303, 0.1257], ["W", 0.3313, 0.4961, 0.0611], ["Se", 0.9983, 0.1623, 0.9969], ["Se", 0.9984, 0.1644, 0.1247], ["W", 0.4967, 0.8286, 0.0605], ["Se", 0.1658, 0.4968, 0.9971], ["Se", 0.1634, 0.4953, 0.1243], ["W", 0.4976, 0.3294, 0.0606], ["Se", 0.1639, 0.9957, 0.9973], ["Se", 0.1661, 0.9976, 0.1255], ["W", 0.6649, 0.6631, 0.0615], ["Se", 0.3311, 0.3299, 0.9971], ["Se", 0.3316, 0.3296, 0.1249], ["W", 0.8323, 0.997, 0.0615], ["Se", 0.4983, 0.6621, 0.9977], ["Se", 0.4975, 0.6632, 0.125], ["W", 0.6625, 0.1612, 0.0593], ["Se", 0.3308, 0.8295, 0.997], ["Se", 0.3312, 0.8298, 0.1247], ["W", 0.8304, 0.4959, 0.0603], ["Se", 0.4962, 0.1626, 0.9962], ["Se", 0.4985, 0.1629, 0.1241], ["W", 0.9996, 0.8303, 0.0623], ["Se", 0.6644, 0.4975, 0.997], ["Se", 0.6644, 0.4955, 0.1246], ["W", 0.9979, 0.3292, 0.0602], ["Se", 0.665, 0.9938, 0.9965], ["Se", 0.6629, 0.9961, 0.1236], ["Nb", 0.0228, 0.7463, 0.3322], ["Nb", 0.5932, 0.8043, 0.7511], ["O", 0.1043, 0.3827, 0.4898], ["O", 0.1402, 0.3394, 0.6199], ["O", 0.7546, 0.4171, 0.3646], ["O", 0.7473, 0.9019, 0.5325], ["O", 0.2131, 0.842, 0.3222], ["O", 0.1928, 0.1055, 0.356], ["Nb", 0.9925, 0.5804, 0.8221], ["Nb", 0.0148, 0.0311, 0.3835], ["O", 0.2445, 0.6815, 0.5055], ["Nb", 0.9999, 0.6597, 0.648], ["O", 0.56, 0.6751, 0.4289], ["O", 0.4025, 0.7441, 0.8785], ["O", 0.9004, 0.8467, 0.8363], ["Nb", 0.7229, 0.7112, 0.8496], ["O", 0.569, 0.5184, 0.8343], ["O", 0.3814, 0.4976, 0.3716], ["O", 0.0307, 0.4381, 0.324], ["O", 0.8306, 0.1708, 0.5079], ["O", 0.9783, 0.559, 0.4779], ["Nb", 0.7929, 0.4772, 0.4329], ["Nb", 0.2728, 0.6911, 0.7172], ["Nb", 0.9229, 0.8157, 0.7537], ["O", 0.1722, 0.511, 0.6956], ["O", 0.955, 0.3996, 0.219], ["O", 0.3858, 0.3788, 0.6291], ["Nb", 0.4039, 0.4384, 0.8033], ["O", 0.5769, 0.0985, 0.4722], ["O", 0.8294, 0.5861, 0.8577], ["Nb", 0.2097, 0.3023, 0.4734], ["O", 0.3402, 0.5729, 0.5693], ["O", 0.5617, 0.1065, 0.2688], ["O", 0.7282, 0.9612, 0.7187], ["O", 0.2407, 0.2749, 0.5401], ["O", 0.4465, 0.8331, 0.748], ["O", 0.3391, 0.2992, 0.4184], ["Nb", 0.6, 0.2849, 0.3199], ["O", 0.2479, 0.8644, 0.5711], ["O", 0.985, 0.6543, 0.3921], ["Nb", 0.8387, 0.7967, 0.5701], ["O", 0.9587, 0.7815, 0.6871], ["O", 0.9111, 0.2293, 0.676], ["O", 0.014, 0.7347, 0.784], ["O", 0.6916, 0.5212, 0.6771], ["O", 0.1652, 0.7549, 0.6963], ["O", 0.1231, 0.622, 0.6078], ["O", 0.7288, 0.5984, 0.4196], ["O", 0.5445, 0.6842, 0.6957], ["Nb", 0.1964, 0.2015, 0.631], ["Nb", 0.523, 0.4909, 0.4207], ["Nb", 0.5528, 0.2421, 0.5155], ["Nb", 0.1615, 0.1726, 0.769], ["O", 0.8993, 0.4295, 0.7919], ["O", 0.7279, 0.0462, 0.6039], ["O", 0.2281, 0.1797, 0.6999], ["O", 0.3662, 0.8698, 0.4161], ["O", 0.7951, 0.1017, 0.2287], ["O", 0.3236, 0.2425, 0.8087], ["Nb", 0.8264, 0.033, 0.6548], ["O", 0.7594, 0.3688, 0.4992], ["O", 0.626, 0.8047, 0.8237], ["O", 0.9515, 0.6266, 0.278], ["Nb", 0.9103, 0.2611, 0.37], ["O", 0.0878, 0.1245, 0.4489], ["O", 0.3686, 0.7497, 0.6499], ["Nb", 0.9268, 0.3541, 0.5096], ["Nb", 0.3298, 0.286, 0.3408], ["Nb", 0.028, 0.395, 0.6473], ["O", 0.9962, 0.0037, 0.7502], ["O", 0.9222, 0.4926, 0.6734], ["O", 0.2896, 0.4464, 0.8628], ["Nb", 0.2049, 0.9712, 0.5359], ["Nb", 0.2674, 0.5912, 0.8456], ["Nb", 0.3345, 0.7881, 0.3483], ["O", 0.4498, 0.4319, 0.7343], ["O", 0.7936, 0.8562, 0.6304], ["O", 0.6886, 0.7195, 0.9136], ["O", 0.8601, 0.8998, 0.4236], ["O", 0.383, 0.5968, 0.7846], ["Nb", 0.567, 0.015, 0.4087], ["O", 0.9508, 0.1145, 0.3434], ["O", 0.9682, 0.8714, 0.3381], ["O", 0.5272, 0.366, 0.5508], ["O", 0.5821, 0.6024, 0.5963], ["O", 0.3607, 0.1136, 0.5045], ["O", 0.074, 0.0869, 0.8441], ["O", 0.1821, 0.6403, 0.7882], ["O", 0.8951, 0.674, 0.5933], ["O", 0.5896, 0.3687, 0.4492], ["Nb", 0.6464, 0.0146, 0.5317], ["O", 0.2164, 0.6263, 0.3937], ["O", 0.2338, 0.3464, 0.2988], ["O", 0.7048, 0.3803, 0.2614], ["O", 0.3037, 0.6439, 0.3028], ["O", 0.0091, 0.0844, 0.6356], ["O", 0.7368, 0.7236, 0.7596], ["O", 0.7533, 0.0986, 0.3933], ["Nb", 0.2202, 0.4781, 0.343], ["O", 0.4826, 0.87, 0.5544], ["O", 0.5461, 0.1474, 0.3718], ["O", 0.2368, 0.0836, 0.5979], ["O", 0.6173, 0.9117, 0.4621], ["O", 0.6035, 0.1544, 0.5623], ["Nb", 0.7115, 0.8057, 0.4652], ["O", 0.4119, 0.4687, 0.4852], ["O", 0.1095, 0.3358, 0.3919], ["Nb", 0.8922, 0.4307, 0.2744], ["O", 0.1547, 0.3208, 0.7714], ["O", 0.1488, 0.8543, 0.4722], ["O", 0.8934, 0.3532, 0.4247], ["O", 0.5327, 0.4061, 0.3529], ["O", 0.4166, 0.2234, 0.2953], ["O", 0.517, 0.905, 0.3389], ["O", 0.9418, 0.3782, 0.5795], ["O", 0.7971, 0.2551, 0.3135], ["O", 0.7442, 0.692, 0.5105], ["Nb", 0.3151, 0.7215, 0.582], ["Nb", 0.4342, 0.4719, 0.5619], ["O", 0.0997, 0.5577, 0.8767], ["Nb", 0.5439, 0.5238, 0.6725], ["O", 0.0098, 0.9193, 0.5454], ["Nb", 0.1522, 0.6972, 0.4544], ["H", 0.5407, 0.0298, 0.2913], ["H", 0.8247, 0.0857, 0.2612], ["H", 0.6437, 0.1202, 0.2513], ["H", 0.8622, 0.1943, 0.2204], ["H", 0.7563, 0.4942, 0.8618], ["H", 0.4957, 0.7821, 0.865], ["H", 0.1328, 0.1128, 0.8735], ["H", 0.9996, 0.9854, 0.846]]}, "structure_after_r2scan": {"lattice_angstrom": [[11.424, 0.0, 0.0], [-5.712, 9.894, 0.0], [0.0, 0.0, 26.073]], "sites_fractional": [["W", 0.1563, 0.6756, 0.0604], ["Se", 0.8233, 0.3433, 0.9954], ["Se", 0.8198, 0.3406, 0.1225], ["W", 0.3233, 0.0098, 0.0603], ["Se", 0.9902, 0.6775, 0.9966], ["Se", 0.9893, 0.6738, 0.1249], ["W", 0.1566, 0.1763, 0.0609], ["Se", 0.827, 0.8454, 0.9985], ["Se", 0.8233, 0.8436, 0.1254], ["W", 0.3234, 0.5095, 0.0606], ["Se", 0.99, 0.1759, 0.9965], ["Se", 0.9902, 0.178, 0.1246], ["W", 0.4888, 0.8414, 0.0598], ["Se", 0.1579, 0.5099, 0.9962], ["Se", 0.1564, 0.5091, 0.1244], ["W", 0.4902, 0.3427, 0.0601], ["Se", 0.1556, 0.0091, 0.9969], ["Se", 0.1582, 0.0106, 0.1252], ["W", 0.6571, 0.6768, 0.0607], ["Se", 0.3227, 0.3424, 0.9964], ["Se", 0.3241, 0.3431, 0.1246], ["W", 0.8234, 0.0105, 0.061], ["Se", 0.4902, 0.675, 0.9964], ["Se", 0.4898, 0.6764, 0.1246], ["W", 0.6547, 0.1747, 0.0588], ["Se", 0.3222, 0.8425, 0.9961], ["Se", 0.3232, 0.8425, 0.1242], ["W", 0.8225, 0.5096, 0.0598], ["Se", 0.4882, 0.1758, 0.9954], ["Se", 0.4908, 0.1763, 0.124], ["W", 0.9912, 0.8432, 0.0618], ["Se", 0.6564, 0.5106, 0.996], ["Se", 0.6566, 0.5092, 0.1243], ["W", 0.9901, 0.3433, 0.06], ["Se", 0.6565, 0.0073, 0.9956], ["Se", 0.6535, 0.0087, 0.1233], ["Nb", 0.0275, 0.7376, 0.3309], ["Nb", 0.5982, 0.8134, 0.7486], ["O", 0.1052, 0.3724, 0.4947], ["O", 0.1522, 0.3551, 0.6198], ["O", 0.7568, 0.4028, 0.3658], ["O", 0.7373, 0.8902, 0.5354], ["O", 0.2167, 0.8292, 0.3211], ["O", 0.2032, 0.091, 0.3619], ["Nb", 0.9918, 0.591, 0.8216], ["Nb", 0.0271, 0.0176, 0.3904], ["O", 0.2447, 0.6773, 0.5063], ["Nb", 0.0104, 0.6665, 0.6445], ["O", 0.5712, 0.6715, 0.4237], ["O", 0.4062, 0.7605, 0.8764], ["O", 0.9017, 0.8551, 0.8303], ["Nb", 0.7235, 0.7155, 0.847], ["O", 0.566, 0.5255, 0.8314], ["O", 0.3892, 0.4861, 0.37], ["O", 0.0326, 0.414, 0.3256], ["O", 0.8292, 0.1601, 0.5086], ["O", 0.9822, 0.5468, 0.4772], ["Nb", 0.7956, 0.4634, 0.4335], ["Nb", 0.2766, 0.6969, 0.7203], ["Nb", 0.9241, 0.8218, 0.7493], ["O", 0.1754, 0.5154, 0.6985], ["O", 0.955, 0.3767, 0.2211], ["O", 0.3988, 0.388, 0.6271], ["Nb", 0.3983, 0.4452, 0.8028], ["O", 0.577, 0.0917, 0.4725], ["O", 0.8267, 0.5913, 0.8551], ["Nb", 0.2189, 0.3027, 0.4744], ["O", 0.3665, 0.5845, 0.5674], ["O", 0.563, 0.093, 0.2708], ["O", 0.7374, 0.9704, 0.7179], ["O", 0.2588, 0.2865, 0.5422], ["O", 0.4526, 0.8443, 0.7451], ["O", 0.3468, 0.2925, 0.4202], ["Nb", 0.6032, 0.271, 0.3199], ["O", 0.2213, 0.8449, 0.5761], ["O", 0.9985, 0.6471, 0.3905], ["Nb", 0.8228, 0.7806, 0.5732], ["O", 0.9647, 0.7822, 0.6834], ["O", 0.9198, 0.2345, 0.6762], ["O", 0.0145, 0.7418, 0.7807], ["O", 0.6914, 0.5179, 0.6821], ["O", 0.1745, 0.7609, 0.693], ["O", 0.1276, 0.606, 0.6074], ["O", 0.7359, 0.5868, 0.4197], ["O", 0.5475, 0.6917, 0.6939], ["Nb", 0.2033, 0.2124, 0.6273], ["Nb", 0.5308, 0.4842, 0.4192], ["Nb", 0.5481, 0.2295, 0.5148], ["Nb", 0.1609, 0.179, 0.7672], ["O", 0.9092, 0.4422, 0.7895], ["O", 0.7281, 0.0435, 0.605], ["O", 0.2288, 0.194, 0.6964], ["O", 0.3613, 0.8582, 0.4159], ["O", 0.7783, 0.0848, 0.231], ["O", 0.3246, 0.2504, 0.8051], ["Nb", 0.8365, 0.0421, 0.6546], ["O", 0.7609, 0.3594, 0.4997], ["O", 0.6265, 0.8083, 0.8203], ["O", 0.9528, 0.6092, 0.2796], ["Nb", 0.9082, 0.2418, 0.3725], ["O", 0.1032, 0.1192, 0.455], ["O", 0.3709, 0.7459, 0.6496], ["Nb", 0.9279, 0.3459, 0.512], ["Nb", 0.3336, 0.272, 0.3426], ["Nb", 0.0371, 0.4045, 0.6486], ["O", 0.9991, 0.0105, 0.7428], ["O", 0.9303, 0.5033, 0.6728], ["O", 0.2924, 0.4591, 0.8623], ["Nb", 0.1914, 0.9586, 0.539], ["Nb", 0.27, 0.605, 0.846], ["Nb", 0.3355, 0.7712, 0.3474], ["O", 0.4426, 0.4384, 0.733], ["O", 0.8033, 0.8598, 0.6325], ["O", 0.692, 0.7286, 0.9101], ["O", 0.8696, 0.8939, 0.4307], ["O", 0.3772, 0.6044, 0.7827], ["Nb", 0.5615, 0.0002, 0.4099], ["O", 0.9654, 0.1067, 0.3524], ["O", 0.9722, 0.8614, 0.3427], ["O", 0.5388, 0.3677, 0.549], ["O", 0.6054, 0.6095, 0.5981], ["O", 0.3572, 0.1008, 0.5083], ["O", 0.0768, 0.0858, 0.8388], ["O", 0.1872, 0.6593, 0.7886], ["O", 0.8897, 0.6637, 0.5923], ["O", 0.5913, 0.3573, 0.4487], ["Nb", 0.6472, 0.01, 0.5331], ["O", 0.225, 0.6151, 0.3948], ["O", 0.2282, 0.3237, 0.3034], ["O", 0.7083, 0.3639, 0.2625], ["O", 0.303, 0.627, 0.3036], ["O", 0.0143, 0.0982, 0.6281], ["O", 0.7389, 0.7281, 0.7548], ["O", 0.75, 0.0796, 0.3943], ["Nb", 0.2204, 0.4623, 0.3463], ["O", 0.4756, 0.8766, 0.5548], ["O", 0.5465, 0.134, 0.3728], ["O", 0.2331, 0.0821, 0.5967], ["O", 0.6095, 0.899, 0.4642], ["O", 0.607, 0.1536, 0.5629], ["Nb", 0.7089, 0.7993, 0.4661], ["O", 0.4221, 0.4705, 0.4838], ["O", 0.1221, 0.3319, 0.3988], ["Nb", 0.8968, 0.4144, 0.2756], ["O", 0.1523, 0.3261, 0.7714], ["O", 0.1469, 0.846, 0.4732], ["O", 0.8943, 0.3367, 0.4261], ["O", 0.5381, 0.394, 0.3533], ["O", 0.4184, 0.2091, 0.2969], ["O", 0.5186, 0.8885, 0.3414], ["O", 0.9372, 0.3694, 0.5813], ["O", 0.7964, 0.2406, 0.3175], ["O", 0.724, 0.677, 0.5107], ["Nb", 0.3191, 0.7161, 0.5831], ["Nb", 0.4574, 0.4789, 0.5605], ["O", 0.1018, 0.5693, 0.8749], ["Nb", 0.5485, 0.528, 0.6745], ["O", 0.9971, 0.9038, 0.5468], ["Nb", 0.1561, 0.6929, 0.4542], ["H", 0.5414, 0.0156, 0.2929], ["H", 0.8141, 0.0586, 0.2595], ["H", 0.6432, 0.1038, 0.2519], ["H", 0.8538, 0.1693, 0.2189], ["H", 0.7541, 0.5006, 0.8622], ["H", 0.5007, 0.7946, 0.8655], ["H", 0.1281, 0.1166, 0.8701], ["H", 0.9948, 0.9791, 0.8402]]}, "definitions": "The barrier for holes is the channel's valence edge less the insulator's, and that for electrons is the insulator's conduction edge less the channel's. By our own rule, the glass's valence edge passes over one filled level for every 20 anions, which in oxides usually puts it 0.2 to 0.7 eV under the highest, and with nitrogen can put it further. Its conduction edge passes over up to as many empty levels that are spread over fewer than ten atoms.", "run_times": ["r²SCAN and HSE06 on the channel in our DFT code, 2 runs (3 to 12 atoms): 24 to 45 s each on 16 vCPUs (AMD EPYC, Intel Xeon).", "melt, quench and vibrations of the glass with PET-MAD, 6 runs (98 atoms): 1,696 to 1,790 s each on 4 vCPUs (Intel Xeon).", "r²SCAN relaxation of the glass in our DFT code, 6 runs (98 atoms): 217 to 749 s each on 16 vCPUs (AMD EPYC, Intel Xeon).", "levels of the glass in our DFT code, once with HSE06 and twice with dielectric-dependent PBE0, 6 runs (98 atoms): 242 to 459 s each on 16 vCPUs (AMD EPYC).", "melt and quench of the film with PET-MAD, 16 runs (131 atoms): 1,383 to 2,954 s each on 4 vCPUs (AMD EPYC, Intel Xeon).", "relaxation of the sheet on the film with PET-MAD and D3, 16 runs (167 atoms): 386 to 960 s each on 4 vCPUs (AMD EPYC, Intel Xeon).", "r²SCAN+rVV10 relaxation of the stack in our DFT code, 16 runs (167 atoms): 91 to 175 s each on 16 vCPUs (AMD EPYC, Intel Xeon)."]}